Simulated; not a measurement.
{"formula": "MoFeGe", "space_group": "F-43m", "property": "electronic permittivity and Born charges", "method": {"name": "HSE06 perturbation theory, with the ions held, on the structure from r²SCAN", "program": "dft", "known_error": "In our tests of HSE06 on 19 crystals without moments, the electronic permittivity was typically 2% from the measured one, and at worst 35% too low."}, "notes": ["The indices and the reflectance, at normal incidence, hold well below the gap and above the vibrations, and the polarisability is by Clausius and Mossotti's relation.", "The structure's stability wasn't tested in HSE06.", "The remaining notes are on the crystal's structure and ground state.", "r²SCAN puts the magnetic metals Cr, Fe and Co too low in energy beside many of their compounds, so one that has been made can seem unstable, most of all where that element is among its competing phases.", "In an intermetallic compound, boride, carbide or silicide of a transition metal, the gap in r²SCAN can be too wide as well as too narrow."], "caution": "Some of these results are doubtful; see the notes after them.", "values": {"electronic_permittivity": 27.5, "refractive_index": 5.25, "principal_refractive_indices": [5.247, 5.247, 5.247], "birefringence": 0.0, "reflectance_below_the_gap": 0.462, "electronic_polarisability_Å3_per_formula_unit": 9.32, "electronic_permittivity_tensor": [[27.5, 0, 0], [0, 27.5, 0], [0, 0, 27.5]], "born_charges_e": [{"site": "Mo", "mean": 7.16}, {"site": "Fe", "mean": -8.69}, {"site": "Ge", "mean": 1.53}]}, "structure": {"cell": {"a": 5.581}, "sites": [["Mo", "4a", 0, 0, 0], ["Fe", "4c", 0.25, 0.25, 0.25], ["Ge", "4b", 0.5, 0.5, 0.5]], "relaxed_in": "r²SCAN", "starting_structure": "a calculated one from the Alexandria database"}, "ground_state": {"method": "r²SCAN", "program": "dft", "energy_above_hull_meV_per_atom": 70, "magnetic_order": "none"}, "notes_on_the_results": {"notes": ["Where the gap without exact exchange is narrow or closed, as it is here, HSE06's electronic permittivity can be far off."]}, "run_times": {"this_property": ["HSE06 single point (3 atoms, 6×6×6 k-mesh): 6 s on 16 vCPUs (AMD EPYC).", "HSE06 DFPT permittivity and Born charges with their ground state (3 atoms, 6×6×6 k-mesh, 8×8×8 non-uniform k-mesh for the field's response in a reduced basis, 3×3×3 k-mesh for the exact exchange in that response): 93 s on 16 vCPUs (AMD EPYC).", "Together these used 26 vCPU-minutes."]}}